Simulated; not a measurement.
{"formula": "C18H16MnN5O4", "space_group": "P-1", "property": "Bader charges", "method": {"name": "r²SCAN+rVV10, with Bader's analysis of the density", "program": "our DFT code", "known_error": "In our tests on over 100 crystals, our DFT code's and VASP's mean charges of an element differed by 0.01 e in the median, and by about 0.3 e at most, in perchlorates, where our DFT code's match a calculation with all the electrons."}, "notes": ["Sites are numbered by element in the order of the structure's list, and are given only where an element's atoms differ by 0.05 e or more.", "A Bader charge is not an oxidation state: in a salt it's usually smaller, and in an alloy it also counts how the atoms share the space.", "Our own script averages the atoms' charges, and gives any maximum of the density on a bond between two like atoms of a non-metal or metalloid to those atoms.", "The remaining notes are on the crystal's structure and ground state.", "r²SCAN makes azides too stable beside N₂. So an azide can seem stable though the real one would release energy by giving off N₂.", "Without a U, the gap in r²SCAN+rVV10 of a compound with moments on an open d shell can be several times too narrow.", "r²SCAN+rVV10 can choose the wrong magnetic order, or give one to a crystal that really has none."], "structure": {"cell": {"a": 6.226, "b": 6.582, "c": 11.727, "alpha": 79.23, "beta": 82.77, "gamma": 60.38}, "sites": [["Mn", "1a", 0, 0, 0], ["C", "2i", 0.018, 0.9569, 0.7533], ["C", "2i", 0.1428, 0.0946, 0.7168], ["C", "2i", 0.1814, 0.158, 0.5979], ["C", "2i", 0.1542, 0.2525, 0.1407], ["C", "2i", 0.1719, 0.2484, 0.2702], ["C", "2i", 0.2376, 0.1567, 0.801], ["C", "2i", 0.3122, 0.2789, 0.5611], ["C", "2i", 0.3731, 0.2776, 0.761], ["C", "2i", 0.4093, 0.3366, 0.6436], ["O", "2i", 0.0394, 0.1233, 0.3283], ["O", "2i", 0.2124, 0.1025, 0.9133], ["N", "1e", 0.5, 0.5, 0], ["N", "2i", 0.0421, 0.1018, 0.1408], ["N", "2i", 0.3266, 0.6272, 0.0529], ["H", "2i", 0.0358, 0.4293, 0.0964], ["H", "2i", 0.1077, 0.1093, 0.5351], ["H", "2i", 0.0795, 0.4223, 0.2972], ["H", "2i", 0.3409, 0.3257, 0.4692], ["H", "2i", 0.3333, 0.1805, 0.0942], ["H", "2i", 0.36, 0.1476, 0.3002], ["H", "2i", 0.4513, 0.319, 0.8252], ["H", "2i", 0.5155, 0.4285, 0.6155]], "relaxed_in": "r²SCAN+rVV10", "starting_structure": "a measured one from the Crystallography Open Database"}, "values": {"mean_charges_e": {"Mn": 1.81, "C": 0.28, "O": -1.16, "N": -0.67, "H": 0.07}, "charges_of_unlike_sites_e": {"C1": 1.28, "C2": -0.01, "C3": -0.05, "C4": 0.33, "C5": 0.4, "C6": 0.7, "C7": -0.02, "C8": -0.05, "C9": -0.04, "O1": -1.12, "O2": -1.2, "N1": -0.22, "N2": -1.29, "N3": -0.28, "H1": 0.07, "H2": 0.09, "H3": 0.07, "H4": 0.04, "H5": 0.09, "H6": 0.06, "H7": 0.11, "H8": 0.04}, "mean_basin_volumes_Å3": {"Mn": 8.2, "C": 9.4, "O": 14.2, "N": 13.7, "H": 6.1}}, "ground_state": {"method": "r²SCAN+rVV10", "program": "our DFT code", "energy_above_hull_meV_per_atom": 254, "magnetic_order": "antiferromagnetic"}, "notes_on_the_results": {"notes": ["The basins leave out 2% of the cell, where the density is under 0.001 electrons per bohr³.", "The remaining notes are on the crystal's structure and ground state.", "Its volume ends 6% smaller than in the measured structure from which it began. The calculation leaves out thermal and zero-point expansion."]}, "run_times": {"this_property": ["Our DFT code, r²SCAN+rVV10 single point with Bader charges (88 atoms, 54 k-points, spin-polarised): 1.9 min on 16 vCPUs (AMD EPYC)."]}}